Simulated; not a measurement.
{"formula": "K2ScSbTe4", "space_group": "P2/m", "property": "effective masses", "method": {"name": "r²SCAN+rVV10 without spin–orbit coupling or phonons, as the bare bands' conductivity masses, averaged over each edge's carriers at 300 K", "program": "The DFT code and BoltzTraP2 26.3.1", "known_error": "In our tests against HSE06 with spin–orbit coupling, r²SCAN's mean masses were 8% off for the electrons of 12 semiconductors and 13% off for the holes of nine, which were mostly too light."}, "notes": ["A carrier's mass is the harmonic mean over directions.", "The distance to the next band is the least at one k-point, among the states within 0.1 eV of the edge.", "Spin–orbit coupling on its heavy atoms can change the masses markedly.", "Coordinates of k are in the reciprocal axes of the conventional cell.", "The remaining notes are on the crystal's structure and ground state.", "The gap in r²SCAN+rVV10 is typically 20 to 30% too narrow, by our tests.", "With spin–orbit coupling a gap in r²SCAN+rVV10 is usually too narrow, so it needn't be nearer the real one than the gap without."], "structure": {"cell": {"a": 7.628, "b": 4.361, "c": 8.443, "beta": 107.07}, "sites": [["K", "1a", 0, 0, 0], ["K", "1e", 0.5, 0.5, 0], ["Sc", "1f", 0, 0.5, 0.5], ["Sb", "1g", 0.5, 0, 0.5], ["Te", "2m", 0.2251, 0, 0.701], ["Te", "2n", 0.2541, 0.5, 0.2946]], "relaxed_in": "r²SCAN+rVV10", "starting_structure": "a calculated one from the Alexandria database"}, "values": {"electron_mass_mₑ": 0.42, "electron_masses_by_direction_mₑ": {"along b": 0.25, "at 6° from a": 0.43, "at 6° from the normal to the ab plane": 1.5}, "electron_density_of_states_mass_mₑ": 0.52, "effective_density_of_conduction_states_at_300_K_per_cm3": 9.4e+18, "conduction_bottom_at": "zone-boundary point k = (0.5, 0, 0)", "distance_to_the_next_conduction_band_eV": 0.09, "hole_mass_mₑ": 0.88, "hole_masses_by_direction_mₑ": {"at 2° from a": 0.38, "along b": 1.5, "at 2° from the normal to the ab plane": 6.9}, "hole_density_of_states_mass_mₑ": 1.9, "effective_density_of_valence_states_at_300_K_per_cm3": 6.7e+19, "valence_top_at": "zone-boundary point k = (0.5, 0, 0)", "distance_to_the_next_valence_band_eV": 0.31}, "ground_state": {"method": "r²SCAN+rVV10", "program": "dft", "energy_above_hull_meV_per_atom": 1, "magnetic_order": "none"}, "run_times": {"this_property": ["r²SCAN+rVV10 single point with band energies, 6 runs (8 atoms, 36 k-points): from 4 s (bands at 63 k-points) to 16 s (bands at 270 k-points) on 16 vCPUs, summing to 57 s.", "BoltzTraP2, band interpolation and Boltzmann transport (8 atoms, 5 bands, 635 irreducible k-points): 25 s on 4 vCPUs (Intel Xeon).", "Together these used 17 vCPU-minutes."]}}